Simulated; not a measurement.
{"formula": "C13H11N3O2S", "space_group": "P-1", "property": "spin–orbit splittings at the band edges", "method": {"name": "r²SCAN with spin–orbit coupling", "program": "dft", "known_error": "In our tests on 11 semiconductors with no atom heavier than tellurium, r²SCAN's split-off energies were typically 5% under the measured ones (in Carrier and Wei, arXiv:cond-mat/0403409), while its gaps are usually too narrow, and its spin splittings have had only one test against measurement (Sakano et al., arXiv:1205.3005)."}, "notes": ["The bands, and so the gap, were made self-consistent with spin–orbit coupling, with no atom moved.", "The crystal has an inversion, which with time reversal keeps every level twofold, so no band's spins are split.", "Coordinates of k are in the reciprocal axes of the conventional cell.", "The remaining notes are on the crystal's structure and ground state.", "In a crystal of molecules, the gap in r²SCAN+rVV10 was typically 35 to 45% narrower than by G₀W₀ in our tests."], "structure": {"cell": {"a": 7.138, "b": 9.126, "c": 9.802, "alpha": 99.21, "beta": 104.93, "gamma": 101.73}, "sites": [["C", "2i", 0.0587, 0.0889, 0.2484], ["C", "2i", 0.0673, 0.3024, 0.4895], ["C", "2i", 0.0853, 0.8344, 0.5614], ["C", "2i", 0.0881, 0.9392, 0.6832], ["C", "2i", 0.1719, 0.6219, 0.9006], ["C", "2i", 0.2098, 0.2251, 0.3025], ["C", "2i", 0.2009, 0.4873, 0.9433], ["C", "2i", 0.2144, 0.3335, 0.4219], ["C", "2i", 0.2402, 0.8668, 0.485], ["C", "2i", 0.256, 0.7575, 0.0043], ["C", "2i", 0.3124, 0.4914, 0.0853], ["C", "2i", 0.3656, 0.7597, 0.1466], ["C", "2i", 0.3973, 0.6278, 0.1906], ["H", "2i", 0.0566, 0.0047, 0.1562], ["H", "2i", 0.0731, 0.3839, 0.585], ["H", "2i", 0.0902, 0.6193, 0.7902], ["H", "2i", 0.1715, 0.8293, 0.368], ["H", "2i", 0.2044, 0.0462, 0.7247], ["H", "2i", 0.2419, 0.8656, 0.9764], ["H", "2i", 0.3318, 0.4393, 0.4627], ["H", "2i", 0.3164, 0.9888, 0.5124], ["H", "2i", 0.3528, 0.8029, 0.5152], ["H", "2i", 0.4282, 0.8696, 0.2231], ["H", "2i", 0.4858, 0.6308, 0.2992], ["O", "2i", 0.426, 0.1157, 0.1556], ["O", "2i", 0.4332, 0.6218, 0.6818], ["N", "2i", 0.1364, 0.3371, 0.8658], ["N", "2i", 0.1985, 0.2498, 0.9477], ["N", "2i", 0.3101, 0.34, 0.0825], ["S", "2i", 0.4009, 0.2585, 0.2218]], "relaxed_in": "r²SCAN+rVV10", "starting_structure": "a measured one from the Crystallography Open Database"}, "values": {"r²SCAN_gap_without_the_coupling_eV": 3.27, "r²SCAN_gap_with_the_coupling_eV": 3.27, "valence_top_at": "zone-boundary point k = (0.5, −0.5, 0)", "conduction_bottom_at": "zone-boundary point k = (0, 0, 0.5)", "valence_spin_splitting_meV": 0, "valence_spin_splitting_coefficient_α_eV_Å": 0, "conduction_spin_splitting_meV": 0, "conduction_spin_splitting_coefficient_α_eV_Å": 0}, "ground_state": {"method": "r²SCAN+rVV10", "program": "dft", "energy_above_hull_meV_per_atom": 292, "magnetic_order": "none"}, "notes_on_the_results": {"notes": ["Without the coupling, neither edge is a threefold level that lies clear of the other bands, so no split-off energy is given."]}, "run_times": {"this_property": ["r²SCAN single point, 2 runs (60 atoms): 9 s (24 k-points) and 38 s (80 k-points) on 16 vCPUs (Intel Xeon).", "r²SCAN single point with band energies, 3 runs (60 atoms, 24 k-points): from 6 s (bands at 15 k-points) to 12 s (bands at 76 k-points) on 16 vCPUs (AMD EPYC), summing to 29 s.", "r²SCAN+SOC single point with band energies (60 atoms, 24 k-points, with a search for the band edges over many further k-points): 45 s on 16 vCPUs (Intel Xeon).", "Together these used 32 vCPU-minutes."]}}